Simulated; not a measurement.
{"material": "Hf0.5Zr0.5O2 with La on 6.25% of the cation sites and compensating vacancies on 1.56% of the O sites, stress-free", "wanted": "its permittivity, stiffness and piezoelectric constants", "series": ["Hf0.5Zr0.5O2 with 2 X on cation sites and 1 anion vacancy, in a cell of 32 formula units, stress-free: the element X changes", "Fluorite oxides with 2 La on cation sites and 1 anion vacancy, in a cell of 32 formula units, stress-free: the host changes", "Hf0.5Zr0.5O2 with 2n La on cation sites and n anion vacancies, in a cell of 32 formula units, stress-free: the number n changes"], "method": "Plane-wave PAW DFT in our DFT code, at 0 K, in a neutral periodic cell of 32 formula units, Hf15Zr15La2O63, with a smooth cutoff centred at 570 eV (510 in HSE06). Structures were searched with the learned potential PET-MAD, and relaxed on the forces of r²SCAN+rVV10. The cations are in one fixed quasi-random arrangement. Vacancies and guest anions are on the lowest sites that a search of each stress-free phase found. The search for the tetragonal phase leans against forms in which Hf and Zr lose their eighth bond, so such a form can lie lower. The cell's edges are relaxed and its angles held, but for the monoclinic one. Values in r²SCAN, PBEsol, LDA and HSE06 are each relaxed again in that functional, on its own lattice. Gaps are between the last filled and the first empty level on four k-points that include Γ, after a search for lower electronic states. Optical permittivities and Born charges are by perturbation theory, on k-points that our DFT code refines. The ions' harmonic response, the stiffness and the Berry phases are by finite differences on the k-point (¼, ¼, ¼), and in HSE06 on those four points.", "definitions": "Permittivities are relative and at fixed strain, stiffnesses are at fixed field, and piezoelectric constants are the proper ones. All are those of one domain, with no part from moving walls, hopping defects or a change of phase. Axes 1, 2 and 3 are x, y and z, which lie along or near each cell's a, b and c. In the polar phase a is the long axis, and c points along the polarisation as counted from the fluorite structure. The tetragonal phase has a cell like the fluorite's, and its fourfold axis is that of its largest shift, which is usually a. d33f is along c, with the plane across it clamped. A mean is a third of the trace. The effective polar frequency is that at which one vibration with all the Born charges' strength would give the ions' part of the permittivity. The shifts are means along axis 3, for a field or a strain along it, and linearity is tested only there. Coordinations are Hoppe's effective ones.", "known_errors": ["Mean errors of r²SCAN+rVV10 against measurements at room temperature, with marks that were set beforehand: monoclinic and polar fluorites' static permittivity, 17% on 4 values (mark 25%); bulk yttria-stabilised zirconia's static permittivity, 21% on 4 values (mark 20%) and 44% on 1 change with doping, which misses; doped tetragonal and cubic films' static permittivity, 41% on 6 values (mark 25%), which misses; yttria-stabilised zirconia's optical permittivity, 9% on 1 value (mark 10%).", "For HfO2 and its alloys alone, the sizes were off by these amounts: static permittivity −31 to +145% (8 values).", "For ZrO2 and its alloys alone, the sizes were off by these amounts: static permittivity −11 to +27% (6 values); optical permittivity +9% (1 value).", "Laboratories differ by up to about half on these permittivities. Stiffnesses, piezoelectric constants, strained films and uncompensated vacancies weren't checked against measurements.", "Against denser k-meshes, in one or two doped cells, the semilocal permittivities, stiffnesses and e33 moved by 0.2% at most, and the shears' e by under 2%, but the one k-point splits tetragonal HfO2's two equal principal values by up to 6%.", "In 16 polar cells VASP, along our DFT code's patterns of shifts, differed on average by 2.9% in the ions' part of ε33, 3.7% in e33 and 0.6% in C33.", "In 3 doped hafnias, the standard deviation between two or three quasi-random arrangements was 0 to 2% in the monoclinic phase's mean static permittivity, 1 to 5% in the polar one's, 18 to 39% in the tetragonal one's and 7 to 43% in e33.", "In 5 doped zirconias, the standard deviation between two or three quasi-random arrangements was 0 to 1% in the monoclinic phase's mean static permittivity, 1 to 10% in the polar one's, 2 to 7% in the tetragonal one's and 3 to 32% in e33."], "doubts": ["Some of these results are doubtful; see the notes after them."], "phases": {"polar orthorhombic (Pca2₁)": {"mean_static_permittivity": {"r²SCAN+rVV10": 23.9, "r²SCAN": 24.7, "PBEsol": 25.2, "LDA": 23.7, "HSE06": 23.8}, "static_permittivity_11_22_33": {"r²SCAN+rVV10": [21.0, 24.8, 25.7], "r²SCAN": [21.7, 25.9, 26.5], "PBEsol": [22.2, 26.7, 26.6], "LDA": [20.9, 25.1, 25.1], "HSE06": [20.9, 24.9, 25.7]}, "mean_optical_permittivity": {"r²SCAN+rVV10": 4.86, "r²SCAN": 4.83, "PBEsol": 5.29, "LDA": 5.29, "HSE06": 4.51}, "e33_C_per_m2": {"r²SCAN+rVV10": -1.54, "r²SCAN": -1.38, "PBEsol": -1.46, "LDA": -1.66, "HSE06": -1.36}, "e31_C_per_m2": {"r²SCAN+rVV10": -1.6, "r²SCAN": -1.87, "PBEsol": -1.5, "LDA": -1.18, "HSE06": -1.93}, "e32_C_per_m2": {"r²SCAN+rVV10": -1.73, "r²SCAN": -1.73, "PBEsol": -1.62, "LDA": -1.58, "HSE06": -1.65}, "e15_C_per_m2": {"r²SCAN+rVV10": -0.29, "r²SCAN": -0.38, "PBEsol": -0.28, "LDA": -0.18, "HSE06": -0.42}, "e24_C_per_m2": {"r²SCAN+rVV10": 0.63, "r²SCAN": 0.61, "PBEsol": 0.67, "LDA": 0.69, "HSE06": 0.52}, "d33_pm_per_V": {"r²SCAN+rVV10": -2.6, "r²SCAN": -1.9, "PBEsol": -2.5, "LDA": -3.4, "HSE06": -1.7}, "d31_pm_per_V": {"r²SCAN+rVV10": -2.5, "r²SCAN": -3.9, "PBEsol": -2.4, "LDA": -0.8, "HSE06": -4.5}, "d32_pm_per_V": {"r²SCAN+rVV10": -3.0, "r²SCAN": -2.8, "PBEsol": -2.8, "LDA": -2.8, "HSE06": -2.4}, "d15_pm_per_V": {"r²SCAN+rVV10": -3.6, "r²SCAN": -5.1, "PBEsol": -3.7, "LDA": -2.1, "HSE06": -5.8}, "d24_pm_per_V": {"r²SCAN+rVV10": 7.2, "r²SCAN": 7.1, "PBEsol": 8.2, "LDA": 8.1, "HSE06": 5.9}, "d33f_pm_per_V": {"r²SCAN+rVV10": -4.36, "r²SCAN": -3.9, "PBEsol": -4.28, "LDA": -4.71, "HSE06": -3.69}, "C11_C22_C33_GPa": {"r²SCAN+rVV10": [357, 364, 364], "r²SCAN": [334, 362, 366], "PBEsol": [344, 352, 352], "LDA": [379, 370, 363], "HSE06": [328, 374, 377]}, "C23_C13_C12_GPa": {"r²SCAN+rVV10": [124, 111, 139], "r²SCAN": [122, 103, 129], "PBEsol": [122, 111, 137], "LDA": [130, 127, 155], "HSE06": [124, 98, 126]}, "C44_C55_C66_GPa": {"r²SCAN+rVV10": [87, 81, 114], "r²SCAN": [85, 75, 109], "PBEsol": [81, 76, 108], "LDA": [86, 85, 117], "HSE06": [88, 73, 108]}, "Hill_bulk_and_shear_moduli_GPa": {"r²SCAN+rVV10": [203, 102], "r²SCAN": [196, 99], "PBEsol": [198, 97], "LDA": [215, 103], "HSE06": [197, 100]}, "gap_eV": {"r²SCAN+rVV10": 3.95, "r²SCAN": 3.98, "PBEsol": 3.47, "LDA": 3.45, "HSE06": 5.06}, "lattice_constants_A": {"r²SCAN+rVV10": [5.281, 5.066, 5.108], "r²SCAN": [5.298, 5.078, 5.124], "PBEsol": [5.271, 5.06, 5.101], "LDA": [5.225, 5.022, 5.058], "HSE06": [5.289, 5.073, 5.117]}, "what_explains_them_in_r²SCAN+rVV10": {"volume_per_cation_site_A3": 34.17, "density_g_per_cm3": 8.097, "by_element": {"La": {"coordination": 6.5, "bond_A": 2.393, "bader_charge_e": 2.14, "mean_born_charge_e": 4.3, "shift_against_O_pm_per_MV_per_cm": 1.01, "shift_against_O_pm_per_percent_of_strain": -2.03}, "Hf": {"coordination": 6.7, "bond_A": 2.133, "bader_charge_e": 2.73, "mean_born_charge_e": 5.23, "shift_against_O_pm_per_MV_per_cm": 0.86, "shift_against_O_pm_per_percent_of_strain": -1.08}, "Zr": {"coordination": 6.5, "bond_A": 2.141, "bader_charge_e": 2.68, "mean_born_charge_e": 5.29, "shift_against_O_pm_per_MV_per_cm": 0.89, "shift_against_O_pm_per_percent_of_strain": -1.1}, "O": {"coordination": 3.3, "bond_A": 2.141, "bader_charge_e": -1.36, "mean_born_charge_e": -2.64}}, "largest_shear_stress_that_the_held_shape_leaves_GPa": 0.5, "anions'_mean_polar_shift_A": 0.278, "vacancies'_and_guest_anions'_sites": [{"what": "anion vacancy", "bonded_sites": ["Hf", "La", "Zr"], "nearest_dopant_A": 2.0}], "effective_polar_frequency_per_cm": 296, "ions'_part_of_the_permittivity_33": {"linear": 20.9, "between fields of ±1 MV/cm": 20.9}, "with_the_ions_clamped": {"e33_C_per_m2": 0.6, "C33_GPa": 421}, "ions'_part_of_e33_C_per_m2": {"linear": -2.13, "between strains of ±0.5%": -2.13}}}, "tetragonal (P4₂/nmc)": {"mean_static_permittivity": {"r²SCAN+rVV10": 47.2, "r²SCAN": 49.9, "PBEsol": 52.3, "LDA": 61.1, "HSE06": 45.2}, "static_permittivity's_principal_values": {"r²SCAN+rVV10": [23.8, 41.6, 76.1], "r²SCAN": [21.4, 44.4, 84.0], "PBEsol": [23.1, 45.7, 88.3], "LDA": [22.7, 57.4, 103.1], "HSE06": [21.4, 40.5, 73.7]}, "mean_optical_permittivity": {"r²SCAN+rVV10": 4.88, "r²SCAN": 4.84, "PBEsol": 5.3, "LDA": 5.36, "HSE06": 4.53}, "Hill_bulk_and_shear_moduli_GPa": {"r²SCAN+rVV10": [192, 57]}, "gap_eV": {"r²SCAN+rVV10": 4.49, "r²SCAN": 4.32, "PBEsol": 3.81, "LDA": 3.96, "HSE06": 5.5}, "lattice_constants_A": {"r²SCAN+rVV10": [5.204, 5.115, 5.114], "r²SCAN": [5.225, 5.13, 5.129], "PBEsol": [5.186, 5.11, 5.111], "LDA": [5.125, 5.055, 5.061], "HSE06": [5.209, 5.123, 5.123]}, "share_of_Hf_and_Zr_with_eight_bonds_of_those_that_vacancies_allow": {"r²SCAN+rVV10": 0.61, "r²SCAN": 0.5, "PBEsol": 0.57, "LDA": 0.88, "HSE06": 0.46}, "what_explains_them_in_r²SCAN+rVV10": {"volume_per_cation_site_A3": 34.03, "density_g_per_cm3": 8.13, "by_element": {"La": {"coordination": 7.0, "bond_A": 2.421, "bader_charge_e": 2.15, "mean_born_charge_e": 4.27, "shift_against_O_pm_per_MV_per_cm": 1.55}, "Hf": {"coordination": 6.4, "bond_A": 2.125, "bader_charge_e": 2.73, "mean_born_charge_e": 5.26, "shift_against_O_pm_per_MV_per_cm": 1.93}, "Zr": {"coordination": 6.8, "bond_A": 2.16, "bader_charge_e": 2.69, "mean_born_charge_e": 5.36, "shift_against_O_pm_per_MV_per_cm": 1.89}, "O": {"coordination": 3.3, "bond_A": 2.151, "bader_charge_e": -1.36, "mean_born_charge_e": -2.66}}, "largest_shear_stress_that_the_held_shape_leaves_GPa": 1.0, "anions'_mean_tetragonal_shift_along_a_b_c_A": [0.26, 0.03, 0.06], "vacancies'_and_guest_anions'_sites": [{"what": "anion vacancy", "bonded_sites": ["Hf", "La", "Zr", "Zr"], "nearest_dopant_A": 2.1}], "effective_polar_frequency_per_cm": 198, "ions'_part_of_the_permittivity_33": {"linear": 44.5, "between fields of ±1 MV/cm": 45.6}}}, "monoclinic (P2₁/c)": {"mean_static_permittivity": {"r²SCAN+rVV10": 19.3, "r²SCAN": 19.7, "PBEsol": 20.2, "LDA": 19.1, "HSE06": 19.0}, "static_permittivity's_principal_values": {"r²SCAN+rVV10": [16.0, 20.3, 21.5], "r²SCAN": [16.5, 20.7, 22.0], "PBEsol": [16.8, 21.1, 22.6], "LDA": [15.8, 20.0, 21.5], "HSE06": [16.2, 19.7, 21.1]}, "mean_optical_permittivity": {"r²SCAN+rVV10": 4.73, "r²SCAN": 4.68, "PBEsol": 5.11, "LDA": 5.13, "HSE06": 4.36}, "Hill_bulk_and_shear_moduli_GPa": {"r²SCAN+rVV10": [159, 92]}, "gap_eV": {"r²SCAN+rVV10": 3.98, "r²SCAN": 3.99, "PBEsol": 3.49, "LDA": 3.46, "HSE06": 5.08}, "lattice_constants_A": {"r²SCAN+rVV10": [5.28, 5.127, 5.251], "r²SCAN": [5.324, 5.155, 5.248], "PBEsol": [5.294, 5.134, 5.235], "LDA": [5.233, 5.086, 5.202], "HSE06": [5.334, 5.164, 5.228]}, "what_explains_them_in_r²SCAN+rVV10": {"angles_deg": [90.0, 90.0, 98.6], "volume_per_cation_site_A3": 35.14, "density_g_per_cm3": 7.874, "by_element": {"La": {"coordination": 6.1, "bond_A": 2.361, "bader_charge_e": 2.14, "mean_born_charge_e": 4.32, "shift_against_O_pm_per_MV_per_cm": 0.66}, "Hf": {"coordination": 6.6, "bond_A": 2.129, "bader_charge_e": 2.72, "mean_born_charge_e": 5.16, "shift_against_O_pm_per_MV_per_cm": 0.55}, "Zr": {"coordination": 6.6, "bond_A": 2.141, "bader_charge_e": 2.68, "mean_born_charge_e": 5.23, "shift_against_O_pm_per_MV_per_cm": 0.58}, "O": {"coordination": 3.4, "bond_A": 2.141, "bader_charge_e": -1.35, "mean_born_charge_e": -2.61}}, "largest_shear_stress_that_the_held_shape_leaves_GPa": 0.3, "vacancies'_and_guest_anions'_sites": [{"what": "anion vacancy", "bonded_sites": ["Hf", "La", "Zr"], "nearest_dopant_A": 2.1}], "effective_polar_frequency_per_cm": 333, "ions'_part_of_the_permittivity_33": {"linear": 15.4, "between fields of ±1 MV/cm": 15.4}}}}, "changes": {"from": "Hf0.5Zr0.5O2, stress-free", "the polar phase's mean static permittivity": {"r²SCAN+rVV10": 1.0, "r²SCAN": 1.1, "PBEsol": 1.0, "LDA": 1.0, "HSE06": 1.1, "methods_agree_on_the_sign": "yes"}, "the polar phase's e33, in C/m²": {"r²SCAN+rVV10": -0.02, "r²SCAN": -0.01, "PBEsol": -0.02, "LDA": -0.05, "HSE06": -0.01, "methods_agree_on_the_sign": "too close to tell"}, "the polar phase's d33 with its plane clamped, in pm/V": {"r²SCAN+rVV10": -0.48, "r²SCAN": -0.42, "PBEsol": -0.46, "LDA": -0.55, "HSE06": -0.37, "methods_agree_on_the_sign": "yes"}, "the tetragonal phase's mean static permittivity": {"r²SCAN+rVV10": -13.0, "r²SCAN": -27.4, "PBEsol": -11.1, "LDA": 14.9, "HSE06": -17.7, "methods_agree_on_the_sign": "no"}, "the monoclinic phase's mean static permittivity": {"r²SCAN+rVV10": 0.8, "r²SCAN": 0.9, "PBEsol": 0.8, "LDA": 0.6, "HSE06": 0.9, "methods_agree_on_the_sign": "yes"}}, "r²SCAN+rVV10_structure_of_the_polar_phase": {"cell_A": [[10.562, 0.0, 0.0], [0.0, 10.132, 0.0], [0.0, 0.0, 10.216]], "fractional_positions": {"La": "0.9931 0.9999 0.9939; 0.7528 0.5077 0.7517", "Hf": "0.9844 0.9899 0.5006; 0.0201 0.7569 0.2486; 0.9836 0.4892 0.4971; 0.0127 0.2602 0.7474; 0.7360 0.7606 0.4930; 0.7341 0.2563 0.5002; 0.4979 0.7635 0.7401; 0.5149 0.7581 0.2478; 0.4862 0.4888 0.0054; 0.4863 0.4875 0.5040; 0.5146 0.2524 0.7518; 0.2672 0.9908 0.2489; 0.2382 0.7537 0.9993; 0.2335 0.7577 0.4961; 0.2349 0.2630 0.0048", "Zr": "0.0202 0.7521 0.7444; 0.9886 0.4884 0.0003; 0.0177 0.2618 0.2547; 0.7633 0.9850 0.7426; 0.7669 0.9947 0.2566; 0.7389 0.7666 0.0185; 0.7664 0.4907 0.2507; 0.7334 0.2578 0.0029; 0.4845 0.9917 0.9982; 0.4832 0.9931 0.4973; 0.5158 0.2583 0.2519; 0.2597 0.9914 0.7503; 0.2672 0.4851 0.7489; 0.2692 0.4921 0.2538; 0.2342 0.2553 0.5002", "O": "0.8539 0.8365 0.8654; 0.8840 0.8493 0.6207; 0.8700 0.8551 0.3763; 0.8768 0.8459 0.1347; 0.9507 0.5848 0.8166; 0.8255 0.5948 0.5467; 0.9388 0.5858 0.3085; 0.8103 0.5836 0.0462; 0.8741 0.3382 0.8800; 0.8839 0.3529 0.6207; 0.8650 0.3559 0.3766; 0.8845 0.3608 0.1293; 0.9267 0.0850 0.7857; 0.8100 0.0805 0.5556; 0.9366 0.0902 0.3207; 0.8064 0.0959 0.0838; 0.6131 0.8583 0.8735; 0.6277 0.8866 0.6234; 0.6143 0.8904 0.3753; 0.6312 0.9002 0.1281; 0.5846 0.6455 0.5910; 0.6870 0.6643 0.3143; 0.5719 0.6560 0.0743; 0.6076 0.3780 0.8832; 0.6258 0.3792 0.6218; 0.6190 0.3966 0.3766; 0.6330 0.3937 0.1281; 0.6756 0.1425 0.8290; 0.5680 0.1513 0.5757; 0.6800 0.1604 0.3253; 0.5602 0.1593 0.0738; 0.3640 0.8545 0.8712; 0.3783 0.8561 0.6183; 0.3647 0.8544 0.3704; 0.3890 0.8551 0.1209; 0.4625 0.5891 0.8255; 0.3282 0.5955 0.5760; 0.4384 0.5929 0.3280; 0.3239 0.5912 0.0735; 0.3658 0.3563 0.8756; 0.3846 0.3527 0.6260; 0.3696 0.3574 0.3782; 0.3833 0.3546 0.1269; 0.4292 0.0861 0.8188; 0.3163 0.0903 0.5724; 0.4329 0.0898 0.3212; 0.3149 0.0875 0.0690; 0.1252 0.8762 0.8639; 0.1334 0.8927 0.6187; 0.1161 0.8937 0.3742; 0.1466 0.8812 0.1309; 0.1977 0.6509 0.8217; 0.0749 0.6536 0.5673; 0.1854 0.6585 0.3218; 0.0668 0.6615 0.0664; 0.1198 0.3887 0.8765; 0.1341 0.3920 0.6271; 0.1191 0.3949 0.3777; 0.1387 0.4059 0.1273; 0.1722 0.1499 0.8330; 0.0670 0.1592 0.5679; 0.1869 0.1583 0.3225; 0.0752 0.1807 0.0836"}}, "notes_on_the_results": {"doubts": ["In r²SCAN+rVV10, r²SCAN, PBEsol and HSE06 the tetragonal cell has distorted with the cell's own period, and only 46 to 61% of the Hf and Zr that could have eight bonds keep them. That can halve its permittivity. The other methods are in a less distorted form.", "The tetragonal phase's atoms moved further after its cell was relaxed, which leaves a stress of 0.4 GPa in r²SCAN+rVV10."]}, "run_times": ["one phase's search with PET-MAD, and its r²SCAN+rVV10 relaxations in our DFT code, 6 runs (95 atoms): 694 to 3,458 s each on 4 vCPUs (AMD EPYC).", "r²SCAN+rVV10 relaxations and responses to fields and strains, for 3 phases, in our DFT code (95 atoms): 2,791 s on 16 vCPUs (AMD EPYC).", "the phases relaxed again in r²SCAN, in our DFT code, with steps from PET-MAD (95 atoms): 145 s on 8 vCPUs (AMD EPYC).", "r²SCAN relaxations and responses to fields and strains, for 3 phases, in our DFT code (95 atoms): 1,587 s on 16 vCPUs (AMD EPYC).", "the phases relaxed again in PBEsol, in our DFT code, with steps from PET-MAD (95 atoms): 144 s on 8 vCPUs (AMD EPYC).", "PBEsol relaxations and responses to fields and strains, for 3 phases, in our DFT code (95 atoms): 916 s on 16 vCPUs (AMD EPYC).", "the phases relaxed again in LDA, in our DFT code, with steps from PET-MAD (95 atoms): 142 s on 8 vCPUs (AMD EPYC).", "LDA relaxations and responses to fields and strains, for 3 phases, in our DFT code (95 atoms): 847 s on 16 vCPUs (AMD EPYC).", "HSE06 relaxations and responses to fields and strains, for 3 phases, in our DFT code (95 atoms): 487 s on one H200."]}